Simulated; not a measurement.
{"material": "P4/mmm MnPt(001) on Pm-3m LiTl(100)", "family": "joints between two conductors", "design": {"substrate": "LiTl", "film": "MnPt", "fit": 1}, "method": "One abrupt interface between two stoichiometric slabs in vacuum, at 0 K, with the film strained to the substrate. Indices are on the axes of each space group's standard setting. Each crystal was relaxed beforehand in r²SCAN+rVV10 in VASP. The learned potential PET-MAD ranked its faces and endings, and with D3 chose the arrangement, and but for magnetic metals and some other magnets set the film's thinning and inner displacements and each slab's far face, which DFT holds as they are. r²SCAN+rVV10 in our DFT code (PAW, 480 eV, dipole correction) relaxed up to 6 Å on each side of the interface, and the same atoms of each slab alone, for up to three pairs of endings. The values are those of the pair with the highest work of separation less the cost of its two cuts, which is the potential's less what the bare slabs gain in DFT.", "check_against_measurements": {"summary": "The works were compared with published values for 30 pairs. The 6 pairs of solid elements, whose values rest on estimated surface energies, were 0.27 J/m² off (root mean square), but the 24 of a metal on a carbide, nitride or boride, mostly measured as liquid drops and then raised by 28% (the median by which the solid metals' calculated surface energies exceed their liquids' measured surface tensions), were 1.3 J/m² too high on average, and their differences hardly beat predicting none (1.15 against 1.26 J/m²). The work functions of 41 faces, nearly all of elements, were 0.31 eV off, and 0.11 eV too low on average. Works between other compounds, and the distance, are unchecked. About a fifth of the library was added after this comparison: most of its magnets, ordered alloys and semimetals, every crystal of over 24 atoms, and those with Pr, Nd or a noble gas.", "properties": {"work of separation": {"bar": "missed, with an error in a change of 1.18 J/m², against a bar of 0.45 and 1.44 for predicting no change", "least_change_taken_as_resolved": "1.45 J/m²"}, "contact potential": {"bar": "missed, with an error in a change of 0.41 eV, against a bar of 0.30 and 0.82 for predicting no change", "least_change_taken_as_resolved": "0.45 eV"}}}, "warnings": ["r²SCAN often makes a magnetic metal's moments too large, as it may MnPt's.", "Nothing tests how far the two crystals would react in time, or whether this interface could be grown. Other faces, endings or oxygen contents can give very different values."], "caution": "Some of these results are doubtful; see the notes after them.", "substrate": {"formula": "LiTl", "space_group": "Pm-3m", "lattice_lengths_A": [3.43, 3.43, 3.43], "face": "(100)", "cells_in_the_ending": 1, "outer_planes_before_relaxing": "Li, Tl at 1.7 Å", "on_the_relaxed_bare_face": "each element's outermost atom lies at a depth of 0.0 Å for Li and 1.7 Å for Tl", "bare_work_function_eV": 2.9}, "film": {"formula": "MnPt", "space_group": "P4/mmm", "lattice_lengths_A": [2.826, 2.826, 3.649], "face": "(001)", "cells_in_the_ending": 1, "outer_planes_before_relaxing": "Pt₂, Mn₂ at 1.8 Å", "on_the_relaxed_bare_face": "each element's outermost atom lies at a depth of 0.0 Å for Pt and 1.8 Å for Mn", "note": "The lattice lengths are the unstrained crystal's, and the bare levels the strained film's.", "bare_work_function_eV": 5.17}, "fit": "4 cells of MnPt(001) on 5 of LiTl(100), with [1-10] along [012], in 58.8 Å² and 104 atoms; the film is strained by −4.0% and −4.0% in the plane and +4.4% along its normal", "values": {"work_of_separation_J_per_m2": 2.64, "shortest_distance_across_A": 2.48, "contact_potential_eV": 2.27}, "standard_errors": {}, "definitions": {"work_of_separation_J_per_m2": "The energy to part the interface into two relaxed slabs, with the film still strained.", "shortest_distance_across_A": "The shortest distance between an atom of the substrate and one of the film.", "contact_potential_eV": "The film's work function less the substrate's, on the bare faces that join."}, "search": ["the learned potential PET-MAD, with D3's dispersion, relaxed 32 placings of 4 pairs of endings, and has a work of separation of 2.65 J/m² for this one", "LiTl ends, before relaxing and in one cell of its face, in Li, Tl at 1.7 Å", "MnPt ends, before relaxing and in one cell of its face, in Pt₂, Mn₂ at 1.8 Å", "the potential has no spin, and was given V in place of Mn", "in the search, magnetic MnPt kept its bulk's structure throughout"], "other_endings": ["in the same DFT with LiTl ending in Tl, Li at 1.7 Å and MnPt ending in Mn₂, Pt₂ at 1.8 Å, which ranks 0.95 J/m² behind: contact potential +0.96 eV and work of separation 1.83 J/m², with a bare work function of 3.87 eV for LiTl, a bare work function of 4.83 eV for MnPt and Mn–Tl nearest across (its joined cell's furthest atom, of Li, moved 1.44 Å; less sure, for a rearranged joined cell)", "in the same DFT with MnPt ending in Mn₂, Pt₂ at 1.8 Å, which ranks 1.08 J/m² behind: contact potential +1.93 eV and work of separation 1.69 J/m², with a bare work function of 4.83 eV for MnPt and Mn–Li nearest across (its joined cell's furthest atom, of Li, moved 3.53 Å; less sure, for a rearranged joined cell and a slab that may have changed form)"], "bonding": "shortest distance across 2.48 Å (Pt–Li, the film's atom first); contacts within 1.17 times their covalent radii and 0.7 Å of both atoms' shortest: Pt–Li 34.0 per nm² at 2.48–2.74 Å, Pt–Tl 15.3 per nm² at 2.95–3.22 Å", "magnetism": ["bulk MnPt is antiferromagnetic, with 4.0 µB on Mn, which came lowest from 6 collinear starts in VASP's r²SCAN before it was relaxed, by 72 meV for each magnetic atom; longer and non-collinear orders weren't tried, and the real crystal's may differ", "in our DFT code's spheres, which differ from VASP's, its magnetic atoms nearest the interface have 3.8 to 3.9 µB on Mn, against 3.9 µB on Mn at the bare face; inside the slab they have 3.9 µB on Mn", "MnPt's cells are counted as magnetic ones, and its slab's moments needn't cancel", "with spins started as in the bulk, the joined cell has 0.0 µB, and its parts 0.0"], "moments_of_the_structures_atoms_bohr_magnetons": [-0.0, 0.0, 0.0, 0.0, 0.0, -0.0, 0.01, -0.01, 0.01, 0.0, 0.0, -0.0, 0.0, -0.01, 0.01, -0.01, 0.0, 0.0, 0.0, 0.0, 0.0, 0.0, 0.01, 0.02, 0.0, 0.0, 0.0, 0.0, 0.0, -0.0, -0.0, -0.02, 0.0, 0.0, -0.0, -0.0, 0.0, 0.0, -0.01, 0.02, 4.17, -4.17, -0.0, -0.0, 3.92, -3.92, -0.0, 0.0, 3.89, -3.9, -0.0, -0.0, 3.87, -3.88, -0.03, -0.01, 4.17, -4.17, -0.0, -0.0, 3.92, -3.92, -0.0, -0.0, 3.9, -3.9, 0.0, -0.0, 3.85, -3.86, 0.0, 0.01, 4.17, -4.17, -0.0, 0.0, 3.92, -3.92, -0.0, -0.0, 3.89, -3.9, -0.0, -0.0, 3.86, -3.87, -0.02, -0.01, 4.17, -4.17, -0.0, -0.0, 3.92, -3.92, -0.0, -0.0, 3.9, -3.9, 0.0, -0.0, 3.87, -3.89, 0.02, 0.0], "structure": {"cell_A": [[3.43, 6.86, 0.0], [-6.86, 3.43, 0.0], [0.0, 0.0, 40.32]], "symbols": "Tl Li Tl Li Tl Li Tl Li Tl Li Tl Li Tl Li Tl Li Tl Li Tl Li Tl Li Tl Li Tl Li Tl Li Tl Li Tl Li Tl Li Tl Li Tl Li Tl Li Mn Mn Pt Pt Mn Mn Pt Pt Mn Mn Pt Pt Mn Mn Pt Pt Mn Mn Pt Pt Mn Mn Pt Pt Mn Mn Pt Pt Mn Mn Pt Pt Mn Mn Pt Pt Mn Mn Pt Pt Mn Mn Pt Pt Mn Mn Pt Pt Mn Mn Pt Pt Mn Mn Pt Pt Mn Mn Pt Pt Mn Mn Pt Pt", "substrate_atoms": 40, "positions_from_the_learned_potential_A": [[-1.72, 5.13, 6.67], [-3.43, 3.43, 8.54], [-1.72, 5.14, 10.11], [-3.43, 3.43, 11.82], [-1.71, 5.14, 13.53], [-3.19, 3.41, 15.47], [-1.95, 4.98, 17.8], [-4.44, 3.69, 18.48], [-1.72, 8.56, 6.67], [-3.43, 6.85, 8.54], [-1.72, 8.57, 10.11], [-3.43, 6.86, 11.82], [-1.71, 8.57, 13.53], [-3.44, 6.46, 15.52], [-1.88, 8.8, 16.53], [-2.94, 7.31, 18.56], [-5.14, 5.13, 6.67], [-3.43, 10.28, 8.54], [-5.15, 5.14, 10.11], [0.0, 0.0, 11.82], [-5.14, 5.14, 13.53], [0.2, 0.85, 15.73], [-5.37, 6.2, 17.97], [-3.64, 9.85, 18.58], [1.71, 5.13, 6.67], [0.0, 3.43, 8.54], [1.71, 5.14, 10.11], [-0.0, 3.43, 11.82], [1.71, 5.14, 13.53], [-0.13, 3.69, 15.55], [1.98, 5.47, 16.42], [0.6, 5.46, 18.63], [-1.72, 1.7, 6.67], [0.0, 6.85, 8.54], [-1.72, 1.71, 10.11], [-0.0, 6.86, 11.82], [-1.71, 1.71, 13.53], [-0.15, 6.88, 15.4], [-1.44, 1.96, 17.86], [-0.37, 7.9, 18.55], [1.44, 2.9, 33.65], [-2.85, 7.19, 33.65], [-3.7, 5.47, 31.75], [2.3, 4.62, 31.75], [1.44, 2.9, 29.84], [-2.85, 7.19, 29.84], [-3.7, 5.47, 27.93], [2.3, 4.62, 27.93], [1.44, 2.9, 26.03], [-2.85, 7.19, 26.03], [-3.7, 5.47, 24.12], [2.3, 4.62, 24.12], [1.44, 2.9, 22.22], [-2.85, 7.19, 22.22], [-3.7, 5.47, 20.31], [2.3, 4.62, 20.31], [3.16, 6.33, 33.65], [-4.56, 3.76, 33.65], [-1.99, 8.9, 31.75], [0.58, 1.19, 31.75], [3.16, 6.33, 29.84], [-4.56, 3.76, 29.84], [-1.99, 8.9, 27.93], [0.58, 1.19, 27.93], [3.16, 6.33, 26.03], [-4.56, 3.76, 26.03], [-1.99, 8.9, 24.12], [0.58, 1.19, 24.12], [3.16, 6.33, 22.22], [-4.56, 3.76, 22.22], [-1.99, 8.9, 20.31], [0.58, 1.19, 20.31], [-1.99, 4.62, 33.65], [0.58, 5.47, 33.65], [-0.27, 3.76, 31.75], [-1.13, 6.33, 31.75], [-1.99, 4.62, 29.84], [0.58, 5.47, 29.84], [-0.27, 3.76, 27.93], [-1.13, 6.33, 27.93], [-1.99, 4.62, 26.03], [0.58, 5.47, 26.03], [-0.27, 3.76, 24.12], [-1.13, 6.33, 24.12], [-1.99, 4.62, 22.22], [0.58, 5.47, 22.22], [-0.27, 3.76, 20.31], [-1.13, 6.33, 20.31], [-0.27, 8.05, 33.65], [-1.13, 2.04, 33.65], [1.44, 7.19, 31.75], [-2.85, 2.9, 31.75], [-0.27, 8.05, 29.84], [-1.13, 2.04, 29.84], [1.44, 7.19, 27.93], [-2.85, 2.9, 27.93], [-0.27, 8.05, 26.03], [-1.13, 2.04, 26.03], [1.44, 7.19, 24.12], [-2.85, 2.9, 24.12], [-0.27, 8.05, 22.22], [-1.13, 2.04, 22.22], [1.44, 7.19, 20.31], [-2.85, 2.9, 20.31]], "relaxed_positions_A": [[-1.72, 5.13, 6.67], [-3.43, 3.43, 8.54], [-1.72, 5.14, 10.11], [-3.43, 3.43, 11.82], [-1.71, 5.14, 13.53], [-3.18, 3.4, 15.5], [-1.96, 4.96, 17.88], [-4.46, 3.69, 18.53], [-1.72, 8.56, 6.67], [-3.43, 6.85, 8.54], [-1.72, 8.57, 10.11], [-3.43, 6.86, 11.82], [-1.71, 8.57, 13.53], [-3.45, 6.43, 15.57], [-1.88, 8.74, 16.56], [-2.94, 7.31, 18.63], [-5.14, 5.13, 6.67], [-3.43, 10.28, 8.54], [-5.15, 5.14, 10.11], [0.0, 0.0, 11.82], [-5.14, 5.14, 13.53], [0.22, 0.87, 15.78], [-5.41, 6.23, 18.05], [-3.63, 9.85, 18.65], [1.71, 5.13, 6.67], [0.0, 3.43, 8.54], [1.71, 5.14, 10.11], [0.0, 3.43, 11.82], [1.71, 5.14, 13.53], [-0.13, 3.71, 15.6], [2.01, 5.48, 16.46], [0.6, 5.48, 18.69], [-1.72, 1.7, 6.67], [0.0, 6.85, 8.54], [-1.72, 1.71, 10.11], [0.0, 6.86, 11.82], [-1.71, 1.71, 13.53], [-0.14, 6.88, 15.41], [-1.47, 1.93, 17.91], [-0.39, 7.91, 18.62], [1.44, 2.9, 33.62], [-2.85, 7.19, 33.62], [-3.7, 5.47, 31.72], [2.3, 4.62, 31.72], [1.44, 2.9, 29.81], [-2.85, 7.19, 29.81], [-3.7, 5.47, 27.91], [2.3, 4.62, 27.91], [1.44, 2.9, 26.0], [-2.85, 7.19, 26.0], [-3.7, 5.47, 24.12], [2.3, 4.62, 24.12], [1.44, 2.91, 22.19], [-2.85, 7.19, 22.19], [-3.7, 5.47, 20.33], [2.3, 4.62, 20.37], [3.16, 6.33, 33.62], [-4.56, 3.76, 33.62], [-1.99, 8.9, 31.72], [0.58, 1.19, 31.72], [3.16, 6.33, 29.81], [-4.56, 3.76, 29.81], [-1.99, 8.9, 27.91], [0.58, 1.19, 27.91], [3.16, 6.33, 26.0], [-4.56, 3.76, 26.0], [-1.99, 8.91, 24.12], [0.58, 1.19, 24.12], [3.15, 6.34, 22.18], [-4.55, 3.76, 22.18], [-1.99, 8.91, 20.37], [0.59, 1.19, 20.37], [-1.99, 4.62, 33.62], [0.58, 5.47, 33.62], [-0.27, 3.76, 31.72], [-1.13, 6.33, 31.72], [-1.99, 4.62, 29.81], [0.58, 5.47, 29.81], [-0.27, 3.76, 27.91], [-1.13, 6.33, 27.91], [-1.99, 4.62, 26.0], [0.58, 5.47, 26.0], [-0.27, 3.76, 24.12], [-1.13, 6.33, 24.12], [-2.0, 4.61, 22.19], [0.58, 5.48, 22.18], [-0.28, 3.75, 20.34], [-1.14, 6.32, 20.36], [-0.27, 8.05, 33.62], [-1.13, 2.04, 33.62], [1.44, 7.19, 31.72], [-2.85, 2.9, 31.72], [-0.27, 8.05, 29.81], [-1.13, 2.04, 29.81], [1.44, 7.19, 27.91], [-2.85, 2.9, 27.91], [-0.27, 8.05, 26.0], [-1.13, 2.04, 26.0], [1.44, 7.19, 24.12], [-2.85, 2.9, 24.12], [-0.27, 8.05, 22.18], [-1.13, 2.05, 22.2], [1.45, 7.2, 20.35], [-2.84, 2.9, 20.34]], "largest_force_eV_per_A": 0.074}, "notes_on_the_results": {"warnings": ["The joined cell has rearranged, moving an atom of Li in LiTl by 2.1 Å, and another search could end elsewhere.", "In the joined cell, through much of the slab of LiTl, some distances between neighbours have changed by about 0.5 Å beyond any strain, so it may no longer have the structure that is named."]}, "run_times": ["structure search with the learned potential PET-MAD and D3 (104 atoms): 146 s on 16 vCPUs (AMD EPYC).", "r²SCAN+rVV10 relaxation of a slab in our DFT code, 6 runs (40 to 104 atoms): 46 to 802 s each on 16 vCPUs (AMD EPYC, Intel Xeon).", "r²SCAN+rVV10 single point of a slab in our DFT code, 7 runs (40 to 104 atoms): 13 to 601 s each on 16 vCPUs (AMD EPYC, Intel Xeon).", "r²SCAN+rVV10 relaxation of a slab in our DFT code (104 atoms): 2,172 s on 16 vCPUs (Intel Xeon)."]}